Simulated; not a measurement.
{"formula": "Rb3La2BiSe6", "space_group": "C2/m", "property": "refractive index and optical absorption", "method": {"name": "r²SCAN+rVV10 by independent particles, moved to HSE06's gap, without excitons, local fields, phonons or spin–orbit coupling", "program": "dft", "known_error": "In our tests on 54 crystals with direct gaps over 1.2 eV, it missed the refractive index measured below the gap by 3% on average, while Abbe numbers were about a quarter too high, and absorption near the edge was often only half the measured."}, "notes": ["If p, d or f levels of Bi form a band edge, spin–orbit coupling mixes them, which can brighten a weak or forbidden transition, though not one that parity forbids. r²SCAN+rVV10 misplaces the f levels of La, so the transitions from or to them are unreliable.", "The onsets share the error of HSE06's gap. In our tests on 56 compounds of Tl, Pb or Bi, HSE06 without spin–orbit coupling missed the measured gap by 0.5 eV on average, and was usually too wide.", "Coordinates of k are in the reciprocal axes of the conventional cell.", "The remaining notes are on the crystal's structure and ground state.", "Without spin–orbit coupling, the gap in r²SCAN+rVV10 of a compound of Pb, Bi or Po can be far wider than the real one, as it is in PbTe and Bi₂Te₃.", "With spin–orbit coupling a gap in r²SCAN+rVV10 is usually too narrow, so it needn't be nearer the real one than the gap without."], "caution": "Some of these results are doubtful; see the notes after them.", "values": {"refractive_index_at_long_wavelengths": 2.42, "electronic_permittivity": 5.86, "refractive_index_at_589_nm": 2.62, "refractive_index_at_589_nm_by_polarisation": {"perpendicular to the ab plane": 2.46, "along b": 2.69, "along a": 2.69}, "birefringence_at_long_wavelengths": 0.164, "birefringence_at_589_nm": 0.23, "abbe_number": 9.0, "onset_of_direct_absorption_at_1_per_μm_eV": 3.5, "onset_above_band_gap_eV": 0.21, "onset_of_direct_absorption_at_10_per_μm_eV": 3.56, "direct_absorption_at_589_nm_per_μm": 0, "efficiency_of_an_ideal_solar_cell_0.5_μm_thick_by_direct_absorption_percent": 1.2}, "structure": {"cell": {"a": 7.604, "b": 13.17, "c": 8.296, "beta": 107.8}, "sites": [["Rb", "2a", 0, 0, 0], ["Rb", "4g", 0, 0.3336, 0], ["La", "4h", 0, 0.1667, 0.5], ["Bi", "2d", 0, 0.5, 0.5], ["Se", "4i", 0.2394, 0, 0.7052], ["Se", "8j", 0.2329, 0.3355, 0.7052]], "relaxed_in": "r²SCAN+rVV10", "starting_structure": "a calculated one from the Alexandria database"}, "ground_state": {"method": "r²SCAN+rVV10", "program": "dft", "energy_above_hull_meV_per_atom": 2, "magnetic_order": "none"}, "notes_on_the_results": {"notes": ["Every transition is moved up by 0.42 eV, which makes the least direct gap 3.50 eV, as in HSE06. The band gap in HSE06 is 3.28 eV, and without phonons nothing is absorbed between the two.", "The transition across r²SCAN+rVV10's least direct gap, at a point near k = (0.33, 0.33, −0.4), is weak: its Kane energy 2|p|²/m is 0.73 eV, as a mean over polarisations. The first transition at that point whose mean Kane energy is 1 eV or more lies 0.20 eV higher. But absorption is strong just above that gap, so the transition across the least direct gap doesn't describe the edge.", "The polarisations' onsets lie close together: their spread, from where one reaches 1 per μm to where all do, is 0.07 eV.", "Up to 10 eV, the mean ε₂, smoothed by 0.1 eV, has peaks of 13 at 4.3 eV and 6.3 at 6.7 eV.", "Spin–orbit coupling, which is left out, narrows the least direct gap by 0.73 eV, and may move the onsets by as much. A solar cell's efficiency could be far from this one."]}, "run_times": {"this_property": ["HSE06 single point with band energies (12 atoms, 3×3×3 k-mesh, bands at 9 k-points): 47 s on 16 vCPUs (Intel Xeon).", "r²SCAN+rVV10 single point with independent-particle optics (12 atoms, 45 k-points, 173 bands, k·p interpolation between the k-points): 86 s on 4 vCPUs (AMD EPYC).", "r²SCAN+rVV10 single point with independent-particle optics (12 atoms, 45 k-points, 1 k-point for the optics, 53 empty bands): 32 s on 4 vCPUs (AMD EPYC).", "Together these used 20 vCPU-minutes."]}}